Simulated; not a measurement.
{"formula": "MgZnMnO4", "space_group": "Imma", "property": "effective masses", "method": {"name": "r²SCAN+U without spin–orbit coupling or phonons, as the bare bands' conductivity masses, averaged over each edge's carriers at 300 K", "program": "The DFT code and BoltzTraP2 26.3.1", "known_error": "We have no test on magnets, whose masses depend strongly on the functional and the U."}, "notes": ["A carrier's mass is the harmonic mean over directions.", "The distance to the next band is the least at one k-point, among the states within 0.1 eV of the edge.", "The moments are held in their order, which a real crystal may have lost at 300 K. Another order, even of nearly the same energy, can halve or double a heavy mass.", "These masses can depend strongly on the U, and with the same U two codes differed by a quarter in one of our tests. Real carriers in such a crystal may hop as small polarons, which are left out.", "The remaining notes are on the crystal's structure and ground state.", "In our tests on oxides, the gap in r²SCAN with a U missed measured ones by 0.5 eV on average, and was about as often too wide as too narrow.", "r²SCAN+U can choose the wrong magnetic order, or give one to a crystal that really has none."], "caution": "Some of these results are doubtful; see the notes after them.", "structure": {"cell": {"a": 5.843, "b": 5.84, "c": 8.369}, "sites": [["Mg", "4a", 0, 0, 0], ["Zn", "4e", 0, 0.25, 0.6084], ["Mn", "4c", 0.25, 0.25, 0.25], ["O", "8h", 0, 0.0298, 0.2486], ["O", "8i", 0.2342, 0.25, 0.0254]], "relaxed_in": "r²SCAN+U (U = 1.7 eV on Mn)", "starting_structure": "a guess, made by putting other elements into another crystal's structure, and relaxing or resizing it with learned potentials"}, "values": {"electron_mass_mₑ": 1.3, "electron_masses_by_direction_mₑ": {"along b": 0.95, "along a": 0.99, "along c": 3.7}, "electron_density_of_states_mass_mₑ": 2.1, "effective_density_of_conduction_states_at_300_K_per_cm3": 7.9e+19, "distance_to_the_next_conduction_band_of_its_spin_eV": 0.0, "hole_mass_mₑ": 2.3, "hole_masses_by_direction_mₑ": {"along a": 0.83, "along c": 14, "along b": 44}, "hole_density_of_states_mass_mₑ": 4.9, "effective_density_of_valence_states_at_300_K_per_cm3": 2.7e+20, "distance_to_the_next_valence_band_of_its_spin_eV": 0.03}, "ground_state": {"method": "r²SCAN+U", "program": "dft", "energy_above_hull_meV_per_atom": 0, "magnetic_order": "antiferromagnetic"}, "notes_on_the_results": {"notes": ["The gap of these bands, 1.69 eV, is well under HSE06's, 2.97, but HSE06 can overstate the gaps of such compounds, so either may be the nearer.", "The magnetic cell is twice as large as the crystal's primitive cell. That folds the bands, so the next band can be the same one, brought from another wavevector."]}, "run_times": {"this_property": ["r²SCAN+U single point with band energies, 7 runs (28 atoms, 150 k-points, spin-polarised): from 13 s (bands at 1 k-point) to 77 s (bands at 320 k-points) on 16 vCPUs (AMD EPYC), summing to 5.8 min.", "BoltzTraP2, band interpolation and Boltzmann transport (28 atoms, 20 bands, 682 irreducible k-points): 29 s on 4 vCPUs (AMD EPYC).", "Together these used 94 vCPU-minutes."]}}